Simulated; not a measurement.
{"formula": "PtSe2", "space_group": "Pbca", "property": "effective masses", "method": {"name": "r²SCAN+rVV10 without spin–orbit coupling or phonons, as the bare bands' conductivity masses, averaged over each edge's carriers at 300 K", "program": "The DFT code and BoltzTraP2 26.3.1", "known_error": "In our tests against HSE06 with spin–orbit coupling, r²SCAN's mean masses were 8% off for the electrons of 12 semiconductors and 13% off for the holes of nine, which were mostly too light."}, "notes": ["The layers lie in the ab plane.", "A carrier's mass is the harmonic mean over directions.", "The distance to the next band is the least at one k-point, among the states within 0.1 eV of the edge.", "Spin–orbit coupling on its heavy atoms can change the masses markedly.", "Coordinates of k are in the reciprocal axes of the conventional cell."], "caution": "Some of these results are doubtful; see the notes after them.", "structure": {"cell": {"a": 5.708, "b": 5.856, "c": 8.227}, "sites": [["Pt", "4a", 0, 0, 0], ["Se", "8c", 0.1124, 0.1207, 0.4099]], "relaxed_in": "r²SCAN+rVV10", "starting_structure": "a calculated one from the Alexandria database"}, "values": {"electron_mass_mₑ": 0.54, "electron_masses_by_direction_mₑ": {"along b": 0.4, "along a": 0.55, "along c": 0.83}, "electron_mass_within_layers_mₑ": 0.47, "electron_density_of_states_mass_mₑ": 1.4, "effective_density_of_conduction_states_at_300_K_per_cm3": 4.1e+19, "conduction_bottom_at": "near k = (0.27, 0.41, 0)", "distance_to_the_next_conduction_band_eV": 0.0, "hole_mass_mₑ": 0.69, "hole_masses_by_direction_mₑ": {"along c": 0.34, "along b": 1.2, "along a": 1.7}, "hole_mass_within_layers_mₑ": 1.4, "hole_density_of_states_mass_mₑ": 1.6, "effective_density_of_valence_states_at_300_K_per_cm3": 5.1e+19, "valence_top_at": "Γ", "distance_to_the_next_valence_band_eV": 0.37}, "ground_state": {"method": "r²SCAN+rVV10", "program": "dft", "energy_above_hull_meV_per_atom": 133, "magnetic_order": "none"}, "notes_on_the_results": {"notes": ["HSE06 puts the valence top near k = (0.25, 0, 0), so the holes' masses may differ from these.", "The remaining notes are on the crystal's structure and ground state.", "The crystal lies 133 meV per atom above another structure of this formula, a measured one (COD 1539198) in space group P-3m1.", "At its size, the gap in r²SCAN+rVV10 is typically 20 to 40% too narrow, by our tests, and can be under half the real one."]}, "run_times": {"this_property": ["r²SCAN+rVV10 single point with band energies, 6 runs (12 atoms, 36 k-points): from 8 s (bands at 45 k-points) to 19 s (bands at 320 k-points) on 16 vCPUs (AMD EPYC), summing to 98 s.", "r²SCAN+rVV10 single point with band energies (12 atoms, 36 k-points, bands at 1 k-point): 9 s on 4 vCPUs (AMD EPYC).", "BoltzTraP2, band interpolation and Boltzmann transport (12 atoms, 8 bands, 772 irreducible k-points): 28 s on 4 vCPUs (AMD EPYC).", "Together these used 29 vCPU-minutes."]}}